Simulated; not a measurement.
{"formula": "NaY2TaO6", "space_group": "R3", "property": "electric field gradients and quadrupole couplings", "method": {"name": "r²SCAN", "program": "dft", "known_error": "In our tests on 74 crystals, 83 quadrupole couplings of various elements lay typically 10% from the measured ones, and within 25% four times in five, though small ones can be far off."}, "notes": ["The gradients are for atoms at rest. Vzz is the tensor's principal value of largest size. A coupling is the size of eQVzz/h, for the isotope's tabulated quadrupole moment Q (Stone, IAEA, INDC(NDS)-0833, 2021). A site's number counts its element's sites in the structure's order.", "Spin–orbit coupling is left out, which can move the gradients at and beside Ta. In our tests it moved some heavy elements' by next to nothing, and Bi's in Bi₂Se₃ by over half.", "The remaining notes are on the crystal's structure and ground state.", "In a wide-gap oxide of Ti, V, Nb, Ta, Mo or W, the gap in r²SCAN is typically 0 to 15% below the measured edge of absorption, by our tests."], "values": {"sites": {"Na": {"Vzz_1e21_V_per_m2": 0.92, "asymmetry": 0.0, "Vzz_axis": "along c", "isotope": "23Na", "quadrupole_coupling_size_MHz": 2.32, "highest_NQR_line_MHz": 1.16}, "Y1": {"Vzz_1e21_V_per_m2": 9.47, "asymmetry": 0.0}, "Y2": {"Vzz_1e21_V_per_m2": 0.8, "asymmetry": 0.0}, "Ta": {"Vzz_1e21_V_per_m2": 6.15, "asymmetry": 0.0, "isotope": "181Ta", "quadrupole_coupling_size_MHz": 471, "highest_NQR_line_MHz": 101}, "O1": {"Vzz_1e21_V_per_m2": -0.72, "asymmetry": 0.55, "isotope": "17O", "quadrupole_coupling_size_MHz": 0.447, "highest_NQR_line_MHz": 0.127}, "O2": {"Vzz_1e21_V_per_m2": -2.01, "asymmetry": 0.71, "isotope": "17O", "quadrupole_coupling_size_MHz": 1.24, "highest_NQR_line_MHz": 0.345}}}, "structure": {"cell": {"a": 5.63, "c": 14.845}, "sites": [["Na", "3a", 0, 0, 0], ["Y", "3a", 0, 0, 0.2209], ["Y", "3a", 0, 0, 0.724], ["Ta", "3a", 0, 0, 0.5163], ["O", "9b", 0.0427, 0.3465, 0.1204], ["O", "9b", 0.0685, 0.6786, 0.2749]], "relaxed_in": "r²SCAN", "starting_structure": "a calculated one from the Alexandria database"}, "ground_state": {"method": "r²SCAN", "program": "dft", "energy_above_hull_meV_per_atom": 46, "magnetic_order": "none"}, "notes_on_the_results": {"notes": ["The remaining notes are on the crystal's structure and ground state.", "Another structure of this formula, one built by analogy with a form of NaLa₂TaO₆, in space group P2_1/c, lies 14 meV per atom below the crystal."]}, "run_times": {"this_property": ["r²SCAN single point with electric field gradients (10 atoms, 7×7×7 k-mesh): 20 s on 4 vCPUs (Intel Xeon)."]}}